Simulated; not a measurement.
{"material": "amorphous Ge₂₆As₁₉Sb₁₄Se₄₁", "family": "selector and phase-change alloys", "design": {"base": "Se", "second": "Ge", "second_percent": 26, "third": "As", "third_percent": 19, "fourth": "Sb", "fourth_percent": 14}, "nominal_atomic_percent": {"As": 19.0, "Ge": 26.0, "Sb": 14.0, "Se": 41.0}, "method": "One cell of this glass, which learned potentials quenched from the melt and DFT then relaxed. One cell's values scatter about the glass's. The melts were cooled under a load, which was chosen to bring six trial glasses near their measured densities. So fast a quench leaves more disorder than a real glass has, and the composition may really crystallise or unmix. VASP then calculated the cells in r²SCAN+rVV10 at one k-point, without spin. A cell counts as relaxed if no force is over 0.15 eV/Å. A learned potential proposes how the ions follow a strain or a field, and directions in which it slides are pinned. That can leave one cell's modulus a fifth too high. The moduli are Voigt's averages, an upper bound. Neighbours are counted within 0.4 Å of the sum of their covalent radii but not across four-membered rings, and their means are over the atoms. The mean bond length averages each kind of bond's median. The formation energy is from the elements' crystals and molecules, whose runs had their own cutoff and k-meshes, with no correction. The electrons' responses are plain r²SCAN's. The spectrum is of independent electrons on a finer mesh, with the empty bands raised by HSE06's shift. Tauc's line is fitted where α is 100,000 to 400,000 per cm. The index is at 1550 nm, from that spectrum alone. The index leaves out the defects' absorption, below the Tauc gap or under 0.25 eV in r²SCAN. A nearly gapless cell's index can be a fifth from the others'.", "check_against_measurements": {"summary": "Against measurements on chalcogenide films and glasses, this method's mean error, and its root-mean-square error in a change, were: density 3% low and 4% (32 cases, and 1 with no value); Young's modulus 14% low and 20% (32 cases); index 7% high and 11% (18 cases); dielectric constant κ 4% high and 24% (8 cases, and 2 with no value); Tauc gap 22% low and 29% (27 cases). Over amorphous materials of all sorts, they were 1% high and 2% for 50 bond lengths, and 1% high and 13% for 53 coordination numbers. Between like materials the Tauc gap did no better than predicting no change. There were too few cases to judge dielectric constant κ. No formation energy or thermal conductivity was compared.", "properties": {"density": {"bar": "met", "least_change_taken_as_resolved": "10%"}, "Young's modulus": {"bar": "missed, with an error in a change of 20%, against a bar of 13% and 44% for predicting no change", "least_change_taken_as_resolved": "22%"}, "refractive index": {"bar": "missed, with an error in a change of 11%, against a bar of 3.5% and 22% for predicting no change", "least_change_taken_as_resolved": "13%"}, "mean bond length": {"bar": "missed, with an error in a change of 2.7% among films, against a bar of 2% and 22% for predicting no change", "least_change_taken_as_resolved": "4%"}, "mean coordination number": {"bar": "missed, with an error in a change of 13% (15% among films), against a bar of 10% and 69% for predicting no change", "least_change_taken_as_resolved": "17%"}}, "failed": {"Tauc gap, between like materials": "an error in a change of 29%, against a bar of 9% and 24% for predicting no change"}}, "atoms_in_the_cell": {"As": 18, "Ge": 25, "Sb": 14, "Se": 40}, "density_g_per_cm3": 4.814, "youngs_modulus_gpa": 24.694, "mean_coordination": 2.866, "mean_bond_length_angstrom": 2.503, "formation_energy_ev_per_atom": -0.075, "bulk_modulus_gpa": 18.104, "shear_modulus_gpa": 9.702, "failures": [], "structure_from_the_learned_potential": {"cubic_cell_side_angstrom": 13.984, "positions_angstrom": {"As": [[9.533, 5.321, 3.301], [8.889, 4.844, 13.643], [7.975, 7.182, 3.634], [8.799, 4.67, 5.525], [5.334, 1.37, 9.909], [6.27, 13.016, 10.235], [9.598, 8.106, 5.291], [6.915, 2.763, 8.588], [1.967, 4.743, 0.68], [6.974, 4.798, 10.033], [4.723, 7.253, 1.677], [11.554, 8.979, 4.04], [2.61, 5.113, 4.574], [8.28, 8.631, 1.702], [12.21, 4.319, 0.593], [5.85, 9.959, 13.619], [7.256, 13.733, 12.421], [3.839, 9.475, 1.007]], "Ge": [[11.149, 2.363, 1.831], [10.129, 7.837, 12.662], [4.491, 10.014, 11.592], [3.969, 12.677, 3.125], [8.597, 10.349, 5.185], [8.862, 12.992, 6.788], [5.957, 12.367, 0.01], [9.179, 1.876, 9.056], [0.916, 13.178, 0.964], [4.762, 10.378, 3.08], [1.433, 12.756, 6.583], [10.496, 9.703, 1.963], [7.738, 3.48, 11.973], [4.732, 5.759, 5.69], [1.746, 12.866, 4.146], [8.086, 4.037, 1.787], [7.209, 10.343, 3.108], [12.184, 13.163, 12.789], [3.001, 6.596, 11.754], [12.802, 11.182, 7.423], [8.983, 7.891, 8.65], [1.453, 5.401, 7.747], [2.573, 6.386, 2.499], [0.607, 4.075, 10.444], [9.924, 2.476, 5.596]], "Sb": [[3.896, 8.091, 8.471], [1.972, 2.281, 13.215], [3.499, 1.661, 5.529], [5.64, 8.278, 6.143], [1.037, 11.604, 10.554], [7.638, 7.124, 13.252], [12.277, 8.297, 10.187], [10.242, 12.396, 1.709], [12.522, 6.737, 2.863], [12.509, 0.36, 10.384], [1.021, 6.971, 5.649], [5.668, 1.896, 12.554], [6.326, 3.63, 5.106], [13.207, 2.763, 12.432]], "Se": [[11.603, 6.258, 11.668], [9.118, 5.529, 9.32], [9.829, 9.324, 10.758], [12.409, 11.609, 9.949], [3.64, 9.36, 4.886], [0.107, 3.895, 2.032], [8.857, 1.761, 1.652], [1.424, 10.721, 7.817], [4.675, 5.975, 13.633], [5.815, 8.725, 10.074], [0.73, 6.425, 9.795], [11.791, 2.036, 4.128], [9.318, 13.455, 9.077], [0.922, 6.201, 13.174], [2.874, 3.566, 11.192], [0.861, 8.046, 2.594], [7.225, 11.261, 6.908], [0.693, 3.211, 8.153], [3.836, 13.266, 0.792], [1.428, 1.241, 4.032], [4.017, 12.268, 10.922], [3.189, 0.027, 7.522], [5.292, 0.286, 4.213], [2.393, 9.084, 12.012], [13.242, 13.592, 6.921], [12.635, 0.654, 0.726], [3.971, 5.383, 8.072], [12.858, 5.629, 5.21], [1.104, 0.261, 10.59], [10.449, 11.881, 5.376], [11.032, 2.547, 7.706], [7.518, 12.481, 2.034], [13.93, 11.562, 13.278], [9.741, 2.278, 11.323], [11.371, 7.628, 7.908], [8.13, 0.884, 5.569], [0.18, 11.747, 2.815], [5.844, 4.034, 2.544], [11.777, 8.728, 0.228], [10.12, 12.074, 13.134]]}}, "structure_relaxed_by_dft": {"cubic_cell_side_angstrom": 14.043, "positions_angstrom": {"As": [[9.553, 5.451, 3.33], [8.801, 4.912, 13.68], [8.019, 7.35, 3.761], [8.808, 4.639, 5.505], [5.361, 1.23, 9.977], [6.458, 13.005, 10.375], [9.69, 8.197, 5.383], [6.882, 2.75, 8.678], [1.882, 4.558, 0.644], [6.886, 4.767, 10.136], [4.916, 7.134, 1.499], [11.597, 9.149, 4.139], [2.724, 5.242, 4.465], [8.207, 8.844, 1.821], [11.98, 4.359, 0.93], [6.087, 10.013, 13.625], [7.352, 13.868, 12.558], [4.11, 9.452, 0.989]], "Ge": [[11.181, 2.416, 2.05], [9.991, 7.851, 12.929], [4.559, 10.028, 11.663], [3.953, 12.681, 3.062], [8.632, 10.431, 5.455], [8.884, 13.086, 6.998], [6.102, 12.431, 0.052], [9.189, 1.956, 9.159], [0.918, 13.167, 0.984], [4.922, 10.442, 3.097], [1.515, 12.613, 6.576], [10.46, 9.788, 2.071], [7.702, 3.471, 12.073], [4.803, 5.852, 5.641], [1.719, 12.804, 4.12], [8.098, 4.137, 1.81], [7.357, 10.561, 3.326], [12.32, 13.437, 12.874], [2.833, 6.597, 11.71], [12.886, 11.065, 7.493], [8.941, 7.978, 8.776], [1.483, 5.547, 7.552], [2.651, 6.351, 2.259], [0.728, 3.935, 10.06], [9.957, 2.445, 5.664]], "Sb": [[3.917, 8.134, 8.506], [1.802, 1.89, 12.619], [3.473, 1.577, 5.558], [5.653, 8.354, 6.175], [1.029, 11.561, 10.566], [7.356, 7.054, 13.205], [12.181, 8.244, 10.436], [10.333, 12.486, 1.756], [12.551, 6.869, 2.857], [12.591, 0.712, 10.53], [1.143, 7.182, 5.429], [5.624, 1.873, 12.598], [6.316, 3.682, 5.115], [13.237, 3.137, 12.135]], "Se": [[11.365, 6.185, 11.849], [8.981, 5.552, 9.297], [9.806, 9.354, 10.941], [12.572, 11.458, 10.033], [3.718, 9.543, 4.945], [0.03, 4.122, 2.171], [8.882, 1.859, 1.886], [1.448, 10.527, 7.705], [4.683, 5.931, 13.471], [5.827, 8.593, 10.187], [0.651, 6.346, 9.66], [11.847, 1.879, 4.303], [9.442, 13.607, 9.228], [0.827, 6.066, 13.182], [2.96, 3.544, 10.993], [0.932, 8.055, 2.494], [7.306, 11.321, 7.253], [0.798, 3.278, 7.723], [3.938, 13.293, 0.72], [1.401, 1.138, 4.08], [4.15, 12.236, 10.831], [3.308, 13.863, 7.471], [5.271, 0.218, 4.2], [2.431, 9.129, 12.167], [13.435, 13.503, 7.05], [12.92, 0.783, 0.729], [4.028, 5.468, 8.028], [13.026, 5.794, 5.236], [1.113, 0.306, 10.421], [10.469, 11.996, 5.578], [11.023, 2.694, 7.785], [7.638, 12.67, 2.117], [13.984, 11.684, 13.166], [9.745, 2.336, 11.447], [11.331, 7.605, 8.098], [8.118, 0.891, 5.746], [0.124, 11.668, 2.806], [5.846, 4.007, 2.558], [11.772, 8.826, 0.326], [10.271, 12.274, 13.239]]}}, "run_times": ["melt and quench on a learned NEP in LAMMPS, and an anneal on PET-MAD-S 1.6, 6 runs (97 to 103 atoms): 877 to 1,126 s each on 4 vCPUs (AMD EPYC).", "r²SCAN+rVV10 relaxation in VASP, 6 runs (97 to 103 atoms): 584 to 1,875 s each on 16 vCPUs (AMD EPYC, Intel Xeon).", "r²SCAN response to a field in VASP, with no result, 2 runs: 65 to 95 s each on 16 vCPUs (AMD EPYC).", "r²SCAN+rVV10 elastic constants in VASP, 6 runs (97 to 103 atoms): 661 to 1,443 s each on 16 vCPUs (AMD EPYC, Intel Xeon).", "HSE06 levels in VASP, 4 runs (97 to 103 atoms): 138 to 268 s each on 16 vCPUs (AMD EPYC).", "r²SCAN optical spectrum in VASP, 4 runs (97 to 103 atoms): 312 to 707 s each on 16 vCPUs (AMD EPYC, Intel Xeon).", "r²SCAN response to a field in VASP, 2 runs (97 to 103 atoms): 2,039 to 2,365 s each on 16 vCPUs (AMD EPYC, Intel Xeon).", "r²SCAN+rVV10 force constants in VASP, 2 runs (97 to 103 atoms): 602 to 1,019 s each on 16 vCPUs (AMD EPYC)."]}